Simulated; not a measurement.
{"formula": "Rb3DySc2Se6", "space_group": "C2/m", "property": "orbital make-up of the electronic states", "method": {"name": "r²SCAN+rVV10, with Löwdin's projections of the states", "program": "our DFT code", "known_error": "In our tests on 61 crystals, our DFT code and VASP agreed within 0.05 eV on a centre and 1 point on a share nine times in ten, but another choice of orbitals often changes a share by 10 to 60% of itself, and typically moves a centre by 0.1 eV, or by 0.3 for an early metal's d and 0.7 for a metal's p."}, "notes": ["Our DFT code projects the states on free atoms' orbitals, made orthogonal by Löwdin's method, and our own script averages over energy, so counts and shares are approximate.", "A shell's centre is the mean energy of the middle 80% of its filled states, over all its element's atoms, and its marks are the means around their 10% and 90% points. Its count includes its share of the bonds, so a formally empty shell has one too.", "Energies are from the valence-band top, and states are counted down to −17 eV. A shell may have gaps between its marks, so its centre is a mean and needn't be a level. Weight in a distant band can pull a mark far out, and the centre too.", "The shares of the highest filled and the lowest empty state are means over any states that are degenerate with them. Those within 0.3 eV can differ, since a flatter band nearby can outweigh that state.", "The rest of the states lies in shells that aren't named, such as most elements' outer s, or in no orbital, as between the atoms. Most metals' empty p shells aren't projected on, so their neighbours' counts and shares take in part of that weight.", "The d shells of Dy and Sc are wide enough to take in part of the neighbours' states, so their weight in the filled states can be too high.", "These states are calculated without spin–orbit coupling, which would split Rb 4p and Se 4p.", "The remaining notes are on the crystal's structure and ground state.", "Dy is calculated as trivalent, with its 4f electrons held in the core, so their moment and levels are left out. Its PAW file is pslibrary's, regenerated with an added f projector that was set by agreement with VASP.", "The gap in r²SCAN+rVV10 is typically 20 to 30% too narrow, by our tests."], "structure": {"cell": {"a": 7.035, "b": 12.182, "c": 8.206, "beta": 106.63}, "sites": [["Rb", "2a", 0, 0, 0], ["Rb", "4g", 0, 0.3365, 0], ["Dy", "2d", 0, 0.5, 0.5], ["Sc", "4h", 0, 0.167, 0.5], ["Se", "4i", 0.2185, 0, 0.69], ["Se", "8j", 0.2362, 0.3276, 0.6914]], "relaxed_in": "r²SCAN+rVV10", "starting_structure": "a calculated one from the Alexandria database"}, "values": {"filled_shells": {"Rb 4p": {"electrons_per_atom": 6.0, "centre_eV": -10.83, "lower_mark_eV": -11.4, "upper_mark_eV": -10.6}, "Dy 5d": {"electrons_per_atom": 1.8, "centre_eV": null, "lower_mark_eV": null, "upper_mark_eV": -1.3}, "Sc 3d": {"electrons_per_atom": 1.6, "centre_eV": null, "lower_mark_eV": null, "upper_mark_eV": -1.2}, "Se 4p": {"electrons_per_atom": 4.9, "centre_eV": -1.79, "lower_mark_eV": -3.0, "upper_mark_eV": -0.7}}, "shares_within_0.3_eV_of_the_valence_band_top_percent": {"Se 4p": 95, "Sc 3d": 2, "Dy 5d": 1, "the rest": 2}, "shares_within_0.3_eV_of_the_conduction_band_bottom_percent": {"Sc 3d": 62, "Dy 5d": 17, "Se 4p": 6, "the rest": 14}, "shares_of_the_highest_filled_state_percent": {"Se 4p": 99, "the rest": 1}, "shares_of_the_lowest_empty_state_percent": {"Sc 3d": 59, "Dy 5d": 19, "Se 4p": 5, "the rest": 18}}, "ground_state": {"method": "r²SCAN+rVV10", "program": "our DFT code", "energy_above_hull_meV_per_atom": 6, "magnetic_order_without_4f_moments": "none"}, "notes_on_the_results": {"notes": ["Part of Dy 5d lies far down, among the s bands, which pull its lower mark down to −11.7 eV, and can pull its centre too, which comes out at −3.04 eV, so neither is given as a value.", "Part of Sc 3d lies far down, among the s bands, which pull its lower mark down to −7.5 eV, and can pull its centre too, which comes out at −2.01 eV, so neither is given as a value.", "The highest energy at which Rb 4p holds most of the states is −10.35 eV, and the next band begins 6.70 eV above that."]}, "run_times": {"this_property": ["Our DFT code, r²SCAN+rVV10 single point with density of states (12 atoms, 100 k-points, 700-point k-mesh for the density of states): 57 s on 16 vCPUs (Intel Xeon)."]}}